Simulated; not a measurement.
{"series": "Core levels after adsorption of MeOH on hexagonal La₂O₃(0001)", "what_changes": "how the surface is ended", "about": "These values are gathered from the members' own records, and the series may have further members that aren't given here. A pair of members is compared in the methods that have both. The methods disagree on it if two put it in opposite orders, each by more than any stated margin, and it's otherwise too close to tell if one is within that margin. Signs are counted likewise. A percentage is null where the mean size is within the margin. Agreement between methods doesn't show that they're right.", "quantities": [{"quantity": "O 1s binding energy from the clean face's vacuum level, in eV", "methods_and_checks": ["Plane-wave PAW DFT in VASP 6.6.1, as the difference of total energies with and without a core hole, corrected on a surface for the hole's periodic images. Each functional takes the same structure, which r²SCAN+rVV10 in our DFT code relaxed, mostly from a learned potential's proposal. Each element's binding energies are tied to one measured line, so the functionals' agreement on their size shows little, and it's their changes between members that test them. The runs have a frozen core, and on our test molecules r²SCAN's 2p shifts of Al, Si, P and S were on average 6 to 7% larger than all-electron PySCF's, by up to 0.6 eV, and some metals' were off by as large a share or more. A small shift whose initial- and final-state parts nearly cancel can be off by a larger one. A member with unlike atoms of an element gives the sort that its note names. Unless the quantity names an element, that atom can be of another element from one member to the next, as the one that binds comes first. Outside metals each face has its own zero, its vacuum level, so a change of binding energy between faces includes that of their potentials, and spectra wouldn't show it as it stands. Members can differ in their site and coverage, and their own records have the known errors."], "members": [{"member": "bare hexagonal La₂O₃(0001)", "note": "1s of O in MeOH, bonded to H and C, and to La of the surface; its own record has a doubt; its sort is unchecked against measurements. Its energy was slow to settle, as La₂O₃'s is without a hole too.", "r²SCAN": 537.06, "HSE06": 537.08, "PBEsol": 537.1}, {"member": "hydroxylated hexagonal La₂O₃(0001), with 10.0 OH per nm²", "note": "1s of O in MeOH, bonded to H and C, and to La of the surface; its own record has a doubt; its sort is unchecked against measurements. Its energy was slow to settle, as La₂O₃'s is without a hole too.", "r²SCAN": 536.39, "HSE06": 536.39, "PBEsol": 536.39}], "agreement": {"margin": 0.1, "all methods": {"on_each_member's_sign": {"agree": 2, "disagree": 0}, "on_each_pair's_order": {"agree": 1, "disagree": 0}}, "HSE06 against r²SCAN": {"on_each_member's_sign": {"agree": 2, "disagree": 0}, "on_each_pair's_order": {"agree": 1, "disagree": 0}, "mean_difference": 0.01, "mean_absolute_difference_as_percent_of_the_mean_size": 0.0, "mean_absolute_difference_in_changes_between_members_as_percent_of_their_mean_size": 3.0}, "PBEsol against r²SCAN": {"on_each_member's_sign": {"agree": 2, "disagree": 0}, "on_each_pair's_order": {"agree": 1, "disagree": 0}, "mean_difference": 0.02, "mean_absolute_difference_as_percent_of_the_mean_size": 0.0, "mean_absolute_difference_in_changes_between_members_as_percent_of_their_mean_size": 6.0}}}, {"quantity": "shift from free MeOH's O bonded to H and C, in eV", "methods_and_checks": ["Plane-wave PAW DFT in VASP 6.6.1, as the difference of total energies with and without a core hole, corrected on a surface for the hole's periodic images. Each functional takes the same structure, which r²SCAN+rVV10 in our DFT code relaxed, mostly from a learned potential's proposal. Each element's binding energies are tied to one measured line, so the functionals' agreement on their size shows little, and it's their changes between members that test them. The runs have a frozen core, and on our test molecules r²SCAN's 2p shifts of Al, Si, P and S were on average 6 to 7% larger than all-electron PySCF's, by up to 0.6 eV, and some metals' were off by as large a share or more. A small shift whose initial- and final-state parts nearly cancel can be off by a larger one. A member with unlike atoms of an element gives the sort that its note names. Unless the quantity names an element, that atom can be of another element from one member to the next, as the one that binds comes first. Outside metals each face has its own zero, its vacuum level, so a change of binding energy between faces includes that of their potentials, and spectra wouldn't show it as it stands. Members can differ in their site and coverage, and their own records have the known errors."], "members": [{"member": "bare hexagonal La₂O₃(0001)", "note": "1s of O in MeOH, bonded to H and C, and to La of the surface; counted from free MeOH's O bonded to H and C; its own record has a doubt; its sort is unchecked against measurements. Its energy was slow to settle, as La₂O₃'s is without a hole too.", "r²SCAN": -2.04, "HSE06": -2.02, "PBEsol": -2.08}, {"member": "hydroxylated hexagonal La₂O₃(0001), with 10.0 OH per nm²", "note": "1s of O in MeOH, bonded to H and C, and to La of the surface; counted from free MeOH's O bonded to H and C; its own record has a doubt; its sort is unchecked against measurements. Its energy was slow to settle, as La₂O₃'s is without a hole too.", "r²SCAN": -2.72, "HSE06": -2.71, "PBEsol": -2.79}], "agreement": {"margin": 0.1, "all methods": {"on_each_member's_sign": {"agree": 2, "disagree": 0}, "on_each_pair's_order": {"agree": 1, "disagree": 0}}, "HSE06 against r²SCAN": {"on_each_member's_sign": {"agree": 2, "disagree": 0}, "on_each_pair's_order": {"agree": 1, "disagree": 0}, "mean_difference": 0.015, "mean_absolute_difference_as_percent_of_the_mean_size": 0.6, "mean_absolute_difference_in_changes_between_members_as_percent_of_their_mean_size": 1.5}, "PBEsol against r²SCAN": {"on_each_member's_sign": {"agree": 2, "disagree": 0}, "on_each_pair's_order": {"agree": 1, "disagree": 0}, "mean_difference": -0.055, "mean_absolute_difference_as_percent_of_the_mean_size": 2.3, "mean_absolute_difference_in_changes_between_members_as_percent_of_their_mean_size": 4.4}}}, {"quantity": "C 1s binding energy from the clean face's vacuum level, in eV", "methods_and_checks": ["Plane-wave PAW DFT in VASP 6.6.1, as the difference of total energies with and without a core hole, corrected on a surface for the hole's periodic images. Each functional takes the same structure, which r²SCAN+rVV10 in our DFT code relaxed, mostly from a learned potential's proposal. Each element's binding energies are tied to one measured line, so the functionals' agreement on their size shows little, and it's their changes between members that test them. The runs have a frozen core, and on our test molecules r²SCAN's 2p shifts of Al, Si, P and S were on average 6 to 7% larger than all-electron PySCF's, by up to 0.6 eV, and some metals' were off by as large a share or more. A small shift whose initial- and final-state parts nearly cancel can be off by a larger one. A member with unlike atoms of an element gives the sort that its note names. Unless the quantity names an element, that atom can be of another element from one member to the next, as the one that binds comes first. Outside metals each face has its own zero, its vacuum level, so a change of binding energy between faces includes that of their potentials, and spectra wouldn't show it as it stands. Members can differ in their site and coverage, and their own records have the known errors."], "members": [{"member": "bare hexagonal La₂O₃(0001)", "note": "1s of C in MeOH, bonded to 3 H and O; its own record has a doubt; its sort is unchecked against measurements. Its energy was slow to settle, as La₂O₃'s is without a hole too.", "r²SCAN": 291.14, "HSE06": 291.2, "PBEsol": 291.04}, {"member": "hydroxylated hexagonal La₂O₃(0001), with 10.0 OH per nm²", "note": "1s of C in MeOH, bonded to 3 H and O; its own record has a doubt; its sort is unchecked against measurements. Its energy was slow to settle, as La₂O₃'s is without a hole too.", "r²SCAN": 290.49, "HSE06": 290.55, "PBEsol": 290.36}], "agreement": {"margin": 0.1, "all methods": {"on_each_member's_sign": {"agree": 2, "disagree": 0}, "on_each_pair's_order": {"agree": 1, "disagree": 0}}, "HSE06 against r²SCAN": {"on_each_member's_sign": {"agree": 2, "disagree": 0}, "on_each_pair's_order": {"agree": 1, "disagree": 0}, "mean_difference": 0.06, "mean_absolute_difference_as_percent_of_the_mean_size": 0.0, "mean_absolute_difference_in_changes_between_members_as_percent_of_their_mean_size": 0.0}, "PBEsol against r²SCAN": {"on_each_member's_sign": {"agree": 2, "disagree": 0}, "on_each_pair's_order": {"agree": 1, "disagree": 0}, "mean_difference": -0.115, "mean_absolute_difference_as_percent_of_the_mean_size": 0.0, "mean_absolute_difference_in_changes_between_members_as_percent_of_their_mean_size": 4.6}}}, {"quantity": "shift from free MeOH's C bonded to 3 H and O, in eV", "methods_and_checks": ["Plane-wave PAW DFT in VASP 6.6.1, as the difference of total energies with and without a core hole, corrected on a surface for the hole's periodic images. Each functional takes the same structure, which r²SCAN+rVV10 in our DFT code relaxed, mostly from a learned potential's proposal. Each element's binding energies are tied to one measured line, so the functionals' agreement on their size shows little, and it's their changes between members that test them. The runs have a frozen core, and on our test molecules r²SCAN's 2p shifts of Al, Si, P and S were on average 6 to 7% larger than all-electron PySCF's, by up to 0.6 eV, and some metals' were off by as large a share or more. A small shift whose initial- and final-state parts nearly cancel can be off by a larger one. A member with unlike atoms of an element gives the sort that its note names. Unless the quantity names an element, that atom can be of another element from one member to the next, as the one that binds comes first. Outside metals each face has its own zero, its vacuum level, so a change of binding energy between faces includes that of their potentials, and spectra wouldn't show it as it stands. Members can differ in their site and coverage, and their own records have the known errors."], "members": [{"member": "bare hexagonal La₂O₃(0001)", "note": "1s of C in MeOH, bonded to 3 H and O; counted from free MeOH's C bonded to 3 H and O; its own record has a doubt; its sort is unchecked against measurements. Its energy was slow to settle, as La₂O₃'s is without a hole too.", "r²SCAN": -1.36, "HSE06": -1.32, "PBEsol": -1.44}, {"member": "hydroxylated hexagonal La₂O₃(0001), with 10.0 OH per nm²", "note": "1s of C in MeOH, bonded to 3 H and O; counted from free MeOH's C bonded to 3 H and O; its own record has a doubt; its sort is unchecked against measurements. Its energy was slow to settle, as La₂O₃'s is without a hole too.", "r²SCAN": -2.01, "HSE06": -1.97, "PBEsol": -2.12}], "agreement": {"margin": 0.1, "all methods": {"on_each_member's_sign": {"agree": 2, "disagree": 0}, "on_each_pair's_order": {"agree": 1, "disagree": 0}}, "HSE06 against r²SCAN": {"on_each_member's_sign": {"agree": 2, "disagree": 0}, "on_each_pair's_order": {"agree": 1, "disagree": 0}, "mean_difference": 0.04, "mean_absolute_difference_as_percent_of_the_mean_size": 2.4, "mean_absolute_difference_in_changes_between_members_as_percent_of_their_mean_size": 0.0}, "PBEsol against r²SCAN": {"on_each_member's_sign": {"agree": 2, "disagree": 0}, "on_each_pair's_order": {"agree": 1, "disagree": 0}, "mean_difference": -0.095, "mean_absolute_difference_as_percent_of_the_mean_size": 5.6, "mean_absolute_difference_in_changes_between_members_as_percent_of_their_mean_size": 4.6}}}]}